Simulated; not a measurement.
{"formula": "Zn3MnF8", "space_group": "Cm", "property": "effective masses", "method": {"name": "r²SCAN+U without spin–orbit coupling or phonons, as the bare bands' conductivity masses, averaged over each edge's carriers at 300 K", "program": "The DFT code and BoltzTraP2 26.3.1"}, "notes": ["A carrier's mass is the harmonic mean over directions.", "The distance to the next band is the least at one k-point, among the states within 0.1 eV of the edge.", "The masses are averaged over magnetic domains.", "The moments are held in their order, which a real crystal may have lost at 300 K. Another order, even of nearly the same energy, can halve or double a heavy mass.", "Values are capped at 50 mₑ. A heavier mass is only rough, and the interpolation's noise can make it far too light.", "These masses can depend strongly on the U, and with the same U two codes differed by a quarter in one of our tests. Real carriers in such a crystal may hop as small polarons, which are left out.", "The remaining notes are on the crystal's structure and ground state.", "In our tests on five chlorides and bromides, the gap in r²SCAN with a U was up to 1.5 eV too narrow. We have tested no fluoride, whose gap may be several eV too narrow.", "r²SCAN+U can choose the wrong magnetic order, or give one to a crystal that really has none."], "caution": "Some of these results are doubtful; see the notes after them.", "values": {"electron_mass_mₑ": 0.52, "electron_masses_by_direction_mₑ": {"at 9° from the normal to the ab plane": 0.51, "across that direction": 0.52}, "electron_density_of_states_mass_mₑ": 0.51, "effective_density_of_conduction_states_at_300_K_per_cm3": 9.2e+18, "distance_to_the_next_conduction_band_of_its_spin_eV": 2.41, "hole_mass_mₑ": 21, "hole_masses_by_direction_mₑ": {"at 2° from [10−1]": 12, "at 22° from the normal to the ab plane": 21, "along b": "over 50"}, "hole_density_of_states_mass_mₑ": 13, "effective_density_of_valence_states_at_300_K_per_cm3": 1.2e+21, "distance_to_the_next_valence_band_of_its_spin_eV": 0.11}, "structure": {"cell": {"a": 12.852, "b": 3.978, "c": 6.709, "beta": 104.51}, "sites": [["Zn", "2a", 0, 0, 0], ["Zn", "2a", 0.1059, 0, 0.5871], ["Zn", "2a", 0.2987, 0, 0.985], ["Mn", "2a", 0.4053, 0, 0.569], ["F", "2a", 0.0502, 0, 0.2924], ["F", "2a", 0.1366, 0, 0.9122], ["F", "2a", 0.264, 0, 0.6688], ["F", "2a", 0.3263, 0, 0.2761], ["F", "2a", 0.464, 0, 0.9376], ["F", "2a", 0.5753, 0, 0.5931], ["F", "2a", 0.8373, 0, 0.9783], ["F", "2a", 0.9462, 0, 0.6495]], "relaxed_in": "r²SCAN+U (U = 1.7 eV on Mn)", "starting_structure": "a calculated one from the Alexandria database"}, "ground_state": {"method": "r²SCAN+U", "program": "dft", "energy_above_hull_meV_per_atom": 69, "magnetic_order": "antiferromagnetic"}, "notes_on_the_results": {"notes": ["Holes: 12.1 mₑ at 2° from [10−1], 20.7 at 22° from the normal to the ab plane and 96 along b, with a harmonic mean of 21.2. Their density-of-states mass, with all bands and valleys, is 13.0 mₑ. At the edge's own wavevector, the next band of its spin lies 0.18 eV lower. Among the states within 0.1 eV of the edge, that vertical distance falls to about 0.11 eV.", "The magnetic cell is twice as large as the crystal's primitive cell. That folds the bands, so the next band can be the same one, brought from another wavevector."], "on_the_method": {"known_error": "We have no test on magnets or on bands as narrow as its holes', whose masses depend strongly on the functional and the U, and whose real carriers often hop as small polarons."}}, "run_times": {"this_property": ["r²SCAN+U single point with band energies, 5 runs (24 atoms, 144 k-points, spin-polarised): from 77 s (bands at 86 k-points) to 2.9 min (bands at 320 k-points) on 16 vCPUs (AMD EPYC), summing to 11 min.", "BoltzTraP2, band interpolation and Boltzmann transport (24 atoms, 6 bands, 461 irreducible k-points): 8 s on 4 vCPUs (AMD EPYC).", "Together these used 3.0 vCPU-hours."]}}